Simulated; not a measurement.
{"formula": "La2RhPt", "space_group": "P2_1/m", "property": "plasma frequency and Fermi velocity", "method": {"name": "r²SCAN", "program": "The DFT code and BoltzTraP2 26.3.1", "known_error": "In our tests on 28 metals, its plasma frequencies missed the measured ones by 13% in the median and were mostly too high, most of all in the magnets Fe and FeSn, at 1.7 and 2.6 times the measured."}, "notes": ["BoltzTraP2 interpolated the bands from 773 irreducible k-points. The sums over the Fermi surface are at 300 K, without spin–orbit coupling. The plasma frequency is Drude's, unscreened. All electrons are taken to have one mean free path λ, which isn't calculated. Correlations that make electrons heavier are left out."], "values": {"plasma_frequency_eV": 4.37, "rms_fermi_velocity_1e5_m_per_s": 5.82, "resistivity_times_mean_free_path_1e-16_ohm_m2": 15.6, "lowest_plasma_frequency_eV": 3.89, "highest_plasma_frequency_eV": 4.73, "resistivity_times_mean_free_path_along_best_axis_1e-16_ohm_m2": 13.5, "resistivity_times_mean_free_path_along_worst_axis_1e-16_ohm_m2": 19.0}, "structure": {"cell": {"a": 5.988, "b": 4.337, "c": 8.008, "beta": 109.51}, "sites": [["La", "2e", 0.2258, 0.25, 0.4362], ["La", "2e", 0.2253, 0.25, 0.926], ["Rh", "2e", 0.689, 0.25, 0.2942], ["Pt", "2e", 0.6742, 0.25, 0.7949]], "relaxed_in": "r²SCAN", "starting_structure": "a calculated one from the Alexandria database"}, "ground_state": {"method": "r²SCAN", "program": "dft", "energy_above_hull_meV_per_atom": 10, "magnetic_order": "none"}, "notes_on_the_results": {"notes": ["The plasma frequency is 4.73 eV along b, 4.45 at 4° from c and 3.89 at 4° from the normal to the bc plane, with a root mean square of 4.37. On their own k-mesh, these sums have 0.53 states per eV and atom at the Fermi level.", "The resistivity times λ is 13.5 × 10⁻¹⁶ Ω m² along b, 15.1 at 4° from c and 19.0 at 4° from the normal to the bc plane, with a harmonic mean of 15.6."]}, "run_times": {"this_property": ["r²SCAN single point with band energies, 5 runs (8 atoms, 240 k-points): from 15 s to 37 s (both of those: bands at 320 k-points) on 16 vCPUs, summing to 1.8 min.", "BoltzTraP2, band interpolation and Boltzmann transport, 3 runs (8 atoms): from 3 s (4 bands, 110 irreducible k-points) to 6 s (5 bands, 773 irreducible k-points) on 4 vCPUs (AMD EPYC), summing to 12 s.", "Together these used 30 vCPU-minutes."]}}